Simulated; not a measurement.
{"formula": "CeRh2", "space_group": "Fd-3m", "property": "magnetic moments under pressure", "method": {"name": "r²SCAN, from cells of slightly less and more volume with the shape and atoms relaxed, at 0 K", "program": "dft", "known_error": "In our tests of r²SCAN on three strongly magnetic metals, the net moment's fall with pressure was within 12% of the measured one in two of them, but three times too small in YFe₂, and in 29 crystals whose d ln m/d ln V was 1 or more, another meta-GGA found no magnetic order in half, and typically differed by a factor of two in the rest."}, "notes": ["The remaining notes are on the crystal's structure and ground state.", "A real form can lie above another if it is made at high pressure or temperature. DFT can also misrank two forms, as r²SCAN puts rutile above anatase, and hcp Co above bcc.", "r²SCAN leaves the 4f electron of trivalent Ce at the Fermi level, which can make an insulator a metal. A partly filled 4f shell has several states in r²SCAN, and a calculation can end in one that is up to 0.1 eV per atom above the lowest.", "r²SCAN can give a metal moments that are too large, or that the real one lacks, and can choose the wrong order."], "caution": "Some of these results are doubtful; see the notes after them.", "values": {"log_moment_slope_with_log_volume": null, "hydrostatic_bulk_modulus_GPa": 146}, "measured": ["Measured: bulk modulus 70 GPa (MgCu2 type).", "Measured: bulk modulus 70 GPa (approximate value)."], "structure": {"origin_choice": 2, "cell": {"a": 7.559}, "sites": [["Ce", "8a", 0.125, 0.125, 0.125], ["Rh", "16d", 0.5, 0.5, 0.5]], "relaxed_in": "r²SCAN", "starting_structure": "a calculated one from the Materials Project"}, "ground_state": {"method": "r²SCAN", "program": "dft", "energy_above_hull_meV_per_atom": 19, "magnetic_order": "ferromagnetic"}, "notes_on_the_results": {"notes": ["With 2% less and more volume (steps of 0.02 in ln V), and the shape and atoms relaxed, in the same magnetic order, the pressure changes by +3.04 and −2.80 GPa, which is a bulk modulus of 146 GPa.", "The integral of the spin density's size, which is 0.33 μB per atom, changes by −3.64% when squeezed and by +3.54% when stretched, but some spins turn over, so no slope is given.", "The remaining notes are on the crystal's structure and ground state.", "The crystal lies 19 meV per atom above another structure of this formula, one from our own calculations in space group I4/mmm."]}, "run_times": {"this_property": ["r²SCAN relaxation in a fixed cell, 3 runs (6 atoms, 9×9×9 k-mesh, spin-polarised, 1 step): 26 to 47 s each on 16 vCPUs (AMD EPYC), summing to 1.8 min."]}}